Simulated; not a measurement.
{"formula": "Ca4HgCdPb2", "space_group": "R-3m", "property": "electric field gradients and quadrupole couplings", "method": {"name": "r²SCAN", "program": "dft", "known_error": "These runs use's own PAW data, which differ from the ground state's."}, "notes": ["The gradients are for atoms at rest. Vzz is the tensor's principal value of largest size. A coupling is the size of eQVzz/h, for the isotope's tabulated quadrupole moment Q (Stone, IAEA, INDC(NDS)-0833, 2021). A site's number counts its element's sites in the structure's order.", "Spin–orbit coupling is left out, which can move the gradients at and beside Hg and Pb. In our tests it moved some heavy elements' by next to nothing, and Bi's in Bi₂Se₃ by over half.", "We haven't compared a gradient at Hg and Pb with measurement, so the known error doesn't cover it."], "caution": "Some of these results are doubtful; see the notes after them.", "structure": {"cell": {"a": 5.447, "c": 26.66}, "sites": [["Ca", "6c", 0, 0, 0.1238], ["Ca", "6c", 0, 0, 0.374], ["Hg", "3a", 0, 0, 0], ["Cd", "3b", 0, 0, 0.5], ["Pb", "6c", 0, 0, 0.249]], "relaxed_in": "r²SCAN", "starting_structure": "a calculated one from the Alexandria database"}, "values": {"sites": {"Ca1": {"Vzz_1e21_V_per_m2": 0.04}, "Ca2": {"Vzz_1e21_V_per_m2": -0.06, "asymmetry": 0.0, "isotope": "43Ca", "quadrupole_coupling_size_MHz": 0.059, "highest_NQR_line_MHz": 0.013}, "Hg": {"Vzz_1e21_V_per_m2": 0.33, "asymmetry": 0.0, "Vzz_axis": "along c (towards a neighbouring Ca)", "isotope": "201Hg", "quadrupole_coupling_size_MHz": 3.11, "highest_NQR_line_MHz": 1.56}, "Cd": {"Vzz_1e21_V_per_m2": -0.11, "asymmetry": 0.0}, "Pb": {"Vzz_1e21_V_per_m2": -0.04}}}, "ground_state": {"method": "r²SCAN", "program": "dft", "energy_above_hull_meV_per_atom": 0, "magnetic_order": "none"}, "notes_on_the_results": {"notes": ["At Hg, a coarser mesh of k-points changes the gradient by 11%.", "At Ca1, Ca2, Cd and Pb, a coarser mesh of k-points may change the gradient by up to a quarter, or by 0.04 × 10²¹ V/m² where it is small.", "At Ca1 the asymmetry comes out as 0.00, and 43Ca's coupling and highest NQR line as 0.036 and 0.008 MHz. Only Vzz is given as a value, and it shows only that the gradient is near zero, since in a metal so small a one may be mostly the k-mesh's noise.", "At Pb the asymmetry comes out as 0.00. Only Vzz is given as a value, and it shows only that the gradient is near zero, since in a metal so small a one may be mostly the k-mesh's noise.", "The remaining notes are on the crystal's structure and ground state.", "The ground state's bands, in r²SCAN, touch or overlap only slightly, and that functional can close a real gap."]}, "run_times": {"this_property": ["r²SCAN single point with electric field gradients (8 atoms, 2,048 k-points): 92 s on 4 vCPUs (Intel Xeon).", "r²SCAN single point with electric field gradients on a coarser k-mesh as a check (8 atoms, 864 k-points): 50 s on 4 vCPUs (Intel Xeon).", "Together these used 9.5 vCPU-minutes."]}}